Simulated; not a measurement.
{"formula": "YCo2", "space_group": "Fd-3m", "property": "plasma frequency and Fermi velocity", "method": {"name": "r²SCAN", "program": "The DFT code and BoltzTraP2 26.3.1", "known_error": "In our tests on 28 metals, its plasma frequencies missed the measured ones by 13% in the median and were mostly too high, most of all in the magnets Fe and FeSn, at 1.7 and 2.6 times the measured."}, "notes": ["BoltzTraP2 interpolated the bands from 195 irreducible k-points. The sums over the Fermi surface are at 300 K, without spin–orbit coupling. The plasma frequency is Drude's, unscreened. All electrons are taken to have one mean free path λ, which isn't calculated. Correlations that make electrons heavier are left out.", "These are the figures of the magnetic order that is given, and can change much with that order.", "The remaining notes are on the crystal's structure and ground state.", "r²SCAN puts the magnetic metals Cr, Fe and Co too low in energy beside many of their compounds, so one that has been made can seem unstable, most of all where that element is among its competing phases.", "r²SCAN can give a metal moments that are too large, or that the real one lacks, and can choose the wrong order."], "values": {"plasma_frequency_eV": 3.1, "rms_fermi_velocity_1e5_m_per_s": 2.35, "resistivity_times_mean_free_path_1e-16_ohm_m2": 15.7, "spin_polarisation_of_current_percent": 37}, "structure": {"origin_choice": 2, "cell": {"a": 7.173}, "sites": [["Y", "8a", 0.125, 0.125, 0.125], ["Co", "16d", 0.5, 0.5, 0.5]], "relaxed_in": "r²SCAN", "starting_structure": "a measured one from the Crystallography Open Database"}, "ground_state": {"method": "r²SCAN", "program": "dft", "energy_above_hull_meV_per_atom": 51, "magnetic_order": "ferromagnetic"}, "notes_on_the_results": {"notes": ["The mean plasma frequency is 2.56 eV for the majority spin and 1.74 eV for the minority spin, which add in squares. In these sums the two spins have 0.13 and 0.90 states per eV and atom, with root-mean-square velocities of 5.53 and 1.41 × 10⁵ m/s. With one relaxation time, the current's spin polarisation is 37%, in favour of the majority spin."]}, "run_times": {"this_property": ["r²SCAN single point with band energies, 2 runs (6 atoms, 1,024 k-points, spin-polarised): 24 s (bands at 84 k-points) and 25 s (bands at 35 k-points) on 4 vCPUs (AMD EPYC).", "r²SCAN single point with band energies, 3 runs (6 atoms, 1,024 k-points, spin-polarised): from 10 s (bands at 195 k-points) to 19 s (bands at 320 k-points) on 16 vCPUs (AMD EPYC), summing to 48 s.", "BoltzTraP2, band interpolation and Boltzmann transport, 3 runs (6 atoms, 13 bands): from 8 s (35 irreducible k-points) to 8 s (195 irreducible k-points) on 4 vCPUs (AMD EPYC), summing to 24 s.", "Together these used 18 vCPU-minutes."]}}